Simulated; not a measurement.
{"formula": "BaNiSn2", "space_group": "Cmcm", "property": "relaxed structure and formation energy", "method": {"name": "r²SCAN", "program": "dft", "known_error": "On alloys and other crystals with few anions or none in our tests, it missed measured formation enthalpies by 0.05 eV per atom and volumes by 1.5% on average. Its competing phases and elements may have used any of our builds. Put on one zero, their energies agreed within 0.13 meV per atom in nine of ten, but about one magnetic run in fifty ended in another state."}, "notes": ["A learned potential took the relaxation's first steps, and DFT finished it. No distortion of lower symmetry was looked for, except any that an order of spins or orbitals brings, so the crystal may be unstable against one.", "The values with spin–orbit coupling rest on a further run, with no atom moved. All the others leave it out.", "The hull is built from a list of measured and predicted phases of these elements, in the same method. Most of those were relaxed by a learned potential and then loosely by DFT, which in a few left the potential's cell as it was.", "In our tests the cohesive energies of 22 transition metals missed by 0.4 eV per atom on average, and a compound carries its elements' errors in proportion.", "The states at the Fermi level are averaged over about 0.1 eV.", "A label such as Sn1 counts that element's sites, in the structure's order.", "The formation energy is relative to bcc Ba, ferromagnetic fcc Ni and grey Sn.", "Our list of phases has no other structure of this formula, so none was compared.", "r²SCAN puts grey tin, the reference for Sn, about 0.1 eV per atom too far below white tin, the metal (against the real difference in Mehl et al., arXiv:2010.07168). So a metal's formation energy can be about 0.1 eV too high for each Sn atom, as our fit to measured intermetallics also finds, with a wide scatter. That changes its energy above the hull only where elemental Sn is a competing phase."], "structure": {"cell": {"a": 4.819, "b": 18.726, "c": 4.651}, "sites": [["Ba", "4c", 0, 0.1088, 0.25], ["Ni", "4c", 0, 0.3151, 0.25], ["Sn", "4c", 0, 0.4527, 0.25], ["Sn", "4c", 0, 0.7482, 0.25]], "relaxed_in": "r²SCAN", "before_relaxation": {"source": "a calculated one from the Alexandria database", "space_group": "Cmcm", "cell": {"a": 4.837, "b": 18.886, "c": 4.702}, "sites": [["Ba", "4c", 0, 0.1084, 0.25], ["Ni", "4c", 0, 0.3156, 0.25], ["Sn", "4c", 0, 0.4526, 0.25], ["Sn", "4c", 0, 0.7496, 0.25]]}}, "values": {"formation_energy_eV_per_atom": -0.515, "energy_above_hull_meV_per_atom": 31, "cohesive_energy_eV_per_atom": 3.82, "band_gap_eV": 0.0, "states_at_fermi_level_per_eV_per_atom": 0.58, "unenhanced_sommerfeld_coefficient_mJ_per_K2_per_mol_of_atoms": 1.38, "density_g_per_cm3": 6.86, "volume_Å3_per_atom": 26.23, "magnetic_order": "none", "formation_energy_with_spin_orbit_eV_per_atom": -0.516, "band_gap_with_spin_orbit_eV": 0.0, "states_at_fermi_level_with_spin_orbit_per_eV_per_atom": 0.58, "dimensions_of_bonding": 3, "is_polar": false, "nearest_neighbours_Å": {"Ni–Sn": 2.58, "Ba–Sn": 3.54}, "neighbours": {"Ba": "10 Sn (4 at 3.54, 4 at 3.55 and 2 at 3.79 Å) and 4 Ni at 3.64 Å", "Ni": "5 Sn (1 at 2.58, 2 at 2.61 and 2 at 2.72 Å) and 4 Ba at 3.64 Å", "Sn1": "1 Ni at 2.58 Å, 2 Sn at 2.92 Å and 6 Ba (4 at 3.54 and 2 at 3.79 Å)", "Sn2": "4 Ni (2 at 2.61 and 2 at 2.72 Å), 4 Sn at 3.35 Å and 4 Ba at 3.55 Å"}, "lowest_mixture_of_other_formulas": [{"formula": "Ni3Sn2", "space_group": "Pnma", "share_of_atoms": 0.417, "formation_energy_eV_per_atom": -0.215, "structure_is_from": "the Materials Project"}, {"formula": "BaSn", "space_group": "Cmcm", "share_of_atoms": 0.333, "formation_energy_eV_per_atom": -0.846, "structure_is_from": "the Materials Project"}, {"formula": "BaSn2", "space_group": "P-3m1", "share_of_atoms": 0.25, "formation_energy_eV_per_atom": -0.696, "structure_is_from": "the Materials Project"}], "energy_above_that_mixture_meV_per_atom": 31}, "notes_on_the_results": {"notes": ["The relaxed crystal is itself among the listed phases, one built by analogy with a form of SrNiSn₂.", "No lower state came from starting with parallel or opposed spins."]}, "run_times": {"relaxation_and_ground_state": ["The learned potential PET-OMat, first guess at the structure, which DFT may not use (8 atoms): 7 s on 4 vCPUs (Intel Xeon).", "r²SCAN single point, 9 runs (8 atoms): from 9 s (192 k-points, light settings) to 38 s (168 k-points, spin-polarised, light settings) on 4 vCPUs (AMD EPYC), summing to 2.9 min.", "r²SCAN single point, 4 runs (16 atoms, spin-polarised, light settings): from 11 s (80 k-points) to 20 s (96 k-points) on 16 vCPUs (AMD EPYC), summing to 60 s.", "r²SCAN relaxation (8 atoms, 196 k-points, 5 steps): 10 s on 16 vCPUs (AMD EPYC).", "r²SCAN single point with band energies (8 atoms, 280 k-points, bands at 200 k-points): 8 s on 16 vCPUs (AMD EPYC).", "r²SCAN single point with density of states (8 atoms, 100 k-points, 800-point k-mesh for the density of states): 10 s on 16 vCPUs (AMD EPYC).", "r²SCAN+SOC single point with density of states (8 atoms, 100 k-points, 800-point k-mesh for the density of states): 33 s on 16 vCPUs (AMD EPYC).", "Together these used 44 vCPU-minutes."]}}